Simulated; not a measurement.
{"formula": "Li6Sr3Nb2O11", "space_group": "Pmma", "property": "electric field gradients and quadrupole couplings", "method": {"name": "r²SCAN", "program": "dft", "known_error": "In our tests on 74 crystals, 83 quadrupole couplings of various elements lay typically 10% from the measured ones, and within 25% four times in five, though small ones can be far off."}, "notes": ["The gradients are for atoms at rest. Vzz is the tensor's principal value of largest size. A coupling is the size of eQVzz/h, for the isotope's tabulated quadrupole moment Q (Stone, IAEA, INDC(NDS)-0833, 2021). A site's number counts its element's sites in the structure's order.", "The remaining notes are on the crystal's structure and ground state.", "In a wide-gap oxide of Ti, V, Nb, Ta, Mo or W, the gap in r²SCAN is typically 0 to 15% below the measured edge of absorption, by our tests."], "caution": "Some of these results are doubtful; see the notes after them.", "structure": {"cell": {"a": 10.56, "b": 8.325, "c": 5.815}, "sites": [["Li", "4g", 0, 0.3557, 0], ["Li", "4k", 0.25, 0.1459, 0.1498], ["Li", "4k", 0.25, 0.3153, 0.7808], ["Sr", "2e", 0.25, 0, 0.6176], ["Sr", "4h", 0, 0.2635, 0.5], ["Nb", "2a", 0, 0, 0], ["Nb", "2f", 0.25, 0.5, 0.2615], ["O", "2f", 0.25, 0.5, 0.9427], ["O", "4i", 0.1069, 0, 0.2815], ["O", "4j", 0.0604, 0.5, 0.2509], ["O", "4k", 0.25, 0.3012, 0.43], ["O", "8l", 0.1108, 0.1743, 0.8684]], "relaxed_in": "r²SCAN", "starting_structure": "a measured one from the Crystallography Open Database"}, "values": {"sites": {"Li1": {"Vzz_1e21_V_per_m2": -0.083, "asymmetry": 0.66, "isotope": "7Li", "quadrupole_coupling_size_MHz": 0.08, "highest_NQR_line_MHz": 0.043}, "Li2": {"Vzz_1e21_V_per_m2": 0.187, "asymmetry": 0.24, "isotope": "7Li", "quadrupole_coupling_size_MHz": 0.181, "highest_NQR_line_MHz": 0.091}, "Li3": {"Vzz_1e21_V_per_m2": -0.094, "asymmetry": 0.61, "isotope": "7Li", "quadrupole_coupling_size_MHz": 0.091, "highest_NQR_line_MHz": 0.048}, "Sr1": {"Vzz_1e21_V_per_m2": -6.26, "asymmetry": 0.49, "isotope": "87Sr", "quadrupole_coupling_size_MHz": 46.1, "highest_NQR_line_MHz": 7.54}, "Sr2": {"Vzz_1e21_V_per_m2": 3.21, "asymmetry": 0.52, "isotope": "87Sr", "quadrupole_coupling_size_MHz": 23.6, "highest_NQR_line_MHz": 3.85}, "Nb1": {"Vzz_1e21_V_per_m2": 3.88, "asymmetry": 0.97, "Vzz_axis": "at 83° to its shortest bond (to O)", "isotope": "93Nb", "quadrupole_coupling_size_MHz": 30.0, "highest_NQR_line_MHz": 4.6}, "Nb2": {"Vzz_1e21_V_per_m2": -8.61, "asymmetry": 0.4, "Vzz_axis": "along a (towards a neighbouring O)", "isotope": "93Nb", "quadrupole_coupling_size_MHz": 66.6, "highest_NQR_line_MHz": 11.0}, "O1": {"Vzz_1e21_V_per_m2": -2.51, "asymmetry": 0.66, "isotope": "17O", "quadrupole_coupling_size_MHz": 1.55, "highest_NQR_line_MHz": 0.434}, "O2": {"Vzz_1e21_V_per_m2": -1.42, "asymmetry": 0.83, "isotope": "17O", "quadrupole_coupling_size_MHz": 0.879, "highest_NQR_line_MHz": 0.239}, "O3": {"Vzz_1e21_V_per_m2": 1.41, "asymmetry": 0.86, "isotope": "17O", "quadrupole_coupling_size_MHz": 0.875, "highest_NQR_line_MHz": 0.237}, "O4": {"Vzz_1e21_V_per_m2": -1.69, "asymmetry": 0.93, "isotope": "17O", "quadrupole_coupling_size_MHz": 1.05, "highest_NQR_line_MHz": 0.28}, "O5": {"Vzz_1e21_V_per_m2": -0.59, "asymmetry": 0.59, "isotope": "17O", "quadrupole_coupling_size_MHz": 0.365, "highest_NQR_line_MHz": 0.103}}}, "ground_state": {"method": "r²SCAN", "program": "dft", "energy_above_hull_meV_per_atom": 0, "magnetic_order": "none"}, "notes_on_the_results": {"notes": ["By Löwdin's projections, Nb1's d orbitals hold 3.10 electrons, and dxy + dx²−y² − (dxz + dyz)/2 − dz² is +0.03, with z along the axis of Vzz; Nb2's d orbitals hold 3.17 electrons, and dxy + dx²−y² − (dxz + dyz)/2 − dz² is +0.08, with z along the axis of Vzz. These counts move charge from anions to cations, so they compare only between sites with like neighbours, and to about 0.03 electron. A positive imbalance makes Vzz more positive, but uneven p orbitals, which aren't counted, often outweigh it.", "Where the asymmetry is near 1, Vzz's sign and axis say little."]}, "run_times": {"this_property": ["r²SCAN single point with electric field gradients (44 atoms, 90 k-points): 14 s on 16 vCPUs (AMD EPYC).", "r²SCAN single point (44 atoms, 90 k-points): 23 s on 16 vCPUs (AMD EPYC).", "Together these used 9.9 vCPU-minutes."]}}